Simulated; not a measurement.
{"material": "amorphous Bi₅₇Ta₂₁Hf₁₃Zn₉ oxide", "family": "optical oxide films and glasses", "design": {"base": "Bi", "second": "Ta", "second_percent": 21, "third": "Zn", "third_percent": 9, "fourth": "Hf", "fourth_percent": 13}, "nominal_atomic_percent": {"Bi": 20.88, "Hf": 4.76, "O": 63.37, "Ta": 7.69, "Zn": 3.3}, "method": "One cell of this glass, which learned potentials quenched from the melt and DFT then relaxed. One cell's values scatter about the glass's. Springs kept the hot anions from pairing. So fast a quench leaves more disorder than a real glass has, and the composition may really crystallise or unmix. VASP then calculated the cells in r²SCAN+rVV10 at one k-point, without spin. A cell counts as relaxed if no force is over 0.15 eV/Å. A learned potential proposes how the ions follow a strain or a field, and directions in which it slides are pinned. That can leave one cell's modulus a fifth too high. The moduli are Voigt's averages, an upper bound. Neighbours are counted within 1.32 times the cation's usual distance to its three nearest anions, and their means are over the cations. The mean bond length averages each kind of bond's median. The formation energy is from the elements' crystals and molecules, whose runs had their own cutoff and k-meshes, with no correction. The electrons' responses are plain r²SCAN's. ε∞ and the Born charges are from our DFT code, by perturbation theory on a 3×3×3 mesh, and the ions' part of κ from its r²SCAN+rVV10 forces at one k-point. For the charges and the ions' part, our DFT code first relaxed each cell's atoms and volume again, in r²SCAN+rVV10. ε∞, the other values and any relaxed structure shown are of the cells as VASP had relaxed them. The spectrum is VASP's, of independent electrons on a 2×2×2 mesh, with the empty bands raised by HSE06's shift. Tauc's line is fitted where α is 30,000 to 200,000 per cm, and no gap is given where it ends well below the cells' lowest transitions. The index is at 633 nm, from our DFT code's ε∞, with that spectrum's dispersion.", "check_against_measurements": {"summary": "Against measurements on dense films and bulk glasses of oxides and oxynitrides, this method's mean error, and its root-mean-square error in a change, were: density 1% low and 5% (45 cases); Young's modulus 18% low and 21% (29 cases); index 1% high and 3% (34 cases); dielectric constant κ 3% low and 37% (76 cases); Tauc gap 13% low and 23% (31 cases, and 1 with no value). Over amorphous materials of all sorts, they were 1% high and 2% for 50 bond lengths, and 1% high and 13% for 53 coordination numbers. No formation energy or thermal conductivity was compared. Those cases had ε∞, the Born charges and the forces from VASP, so the index and κ with our DFT code's haven't been compared with measurements.", "properties": {"density": {"bar": "met", "least_change_taken_as_resolved": "12%"}, "Young's modulus": {"bar": "missed, with an error in a change of 21% (23% among films), against a bar of 11% and 64% for predicting no change", "least_change_taken_as_resolved": "26%"}, "refractive index": {"bar": "missed, with an error in a change of 4.1% among films, against a bar of 3.5% and 19% for predicting no change", "least_change_taken_as_resolved": "7%"}, "dielectric constant κ": {"bar": "missed, with an error in a change of 37% (45% among films), against a bar of 15% and 90% for predicting no change", "least_change_taken_as_resolved": "57%"}, "Tauc gap": {"bar": "missed, with an error in a change of 23%, against a bar of 9% and 39% for predicting no change", "least_change_taken_as_resolved": "26%"}, "mean bond length": {"bar": "missed, with an error in a change of 2.7% among films, against a bar of 2% and 22% for predicting no change", "least_change_taken_as_resolved": "4%"}, "mean coordination number": {"bar": "missed, with an error in a change of 13% (15% among films), against a bar of 10% and 69% for predicting no change", "least_change_taken_as_resolved": "17%"}}}, "atoms_in_the_cell": {"Bi": 20, "Hf": 4, "O": 61, "Ta": 8, "Zn": 3}, "density_g_per_cm3": 8.542, "youngs_modulus_gpa": 71.805, "mean_coordination": 5.371, "mean_bond_length_angstrom": 2.166, "formation_energy_ev_per_atom": -2.15, "static_dielectric_constant": 33.982, "refractive_index": 2.319, "tauc_gap_ev": 3.403, "bulk_modulus_gpa": 59.767, "shear_modulus_gpa": 27.623, "electronic_dielectric_constant": 5.059, "hse06_gap_between_levels_at_gamma_ev": 3.575, "failures": [], "structure_from_the_learned_potential": {"cubic_cell_side_angstrom": 11.468, "positions_angstrom": {"Bi": [[10.721, 4.75, 7.592], [2.566, 4.094, 2.024], [2.486, 8.13, 7.719], [2.511, 8.829, 2.496], [9.974, 3.328, 1.345], [11.188, 7.052, 3.342], [4.879, 6.705, 10.384], [9.776, 9.599, 10.962], [5.755, 4.318, 8.096], [6.268, 2.828, 2.806], [5.584, 11.402, 0.711], [2.612, 0.364, 7.979], [5.912, 8.118, 2.798], [2.768, 4.738, 5.865], [0.016, 6.233, 0.076], [8.101, 5.491, 4.574], [5.85, 1.498, 6.212], [9.593, 0.623, 6.853], [6.611, 10.096, 8.458], [8.256, 1.462, 9.936]], "Hf": [[11.226, 11.054, 2.658], [4.287, 10.209, 5.689], [2.896, 1.137, 3.975], [5.395, 7.073, 6.2]], "O": [[9.202, 7.313, 4.781], [2.463, 3.551, 11.345], [9.6, 4.977, 0.026], [0.942, 0.419, 4.373], [6.389, 6.635, 4.227], [5.908, 2.051, 0.746], [4.791, 2.101, 4.081], [3.462, 10.71, 3.836], [0.406, 9.164, 3.573], [0.775, 5.238, 6.264], [9.039, 7.092, 10.481], [4.53, 4.459, 10.076], [0.566, 5.069, 9.233], [8.2, 5.366, 2.454], [10.891, 9.155, 6.292], [9.794, 0.012, 9.868], [6.801, 11.158, 10.456], [4.971, 11.293, 7.482], [5.042, 6.297, 8.273], [10.105, 7.201, 1.523], [10.745, 2.237, 5.972], [4.96, 8.58, 4.814], [5.614, 5.003, 6.082], [1.182, 0.418, 10.729], [9.857, 2.163, 8.493], [5.949, 11.216, 5.075], [2.726, 1.956, 2.07], [0.419, 0.305, 8.005], [7.261, 9.56, 3.305], [4.762, 4.219, 1.928], [3.248, 6.781, 6.055], [2.314, 9.992, 6.502], [3.254, 8.865, 0.405], [7.205, 0.785, 2.726], [1.521, 10.507, 1.569], [0.29, 4.493, 1.412], [8.183, 9.972, 5.91], [10.014, 10.693, 1.217], [1.739, 3.021, 4.29], [1.381, 7.038, 1.897], [2.688, 9.857, 9.229], [3.357, 0.976, 5.946], [4.508, 8.711, 7.309], [2.659, 6.278, 9.939], [9.775, 6.743, 7.588], [10.42, 4.041, 3.853], [7.296, 7.437, 6.869], [3.205, 4.114, 7.872], [0.436, 9.148, 10.789], [8.797, 8.952, 8.328], [1.384, 2.618, 9.12], [6.702, 5.393, 11.439], [7.953, 1.322, 5.396], [3.702, 0.119, 11.198], [7.57, 0.721, 8.057], [10.64, 2.344, 11.047], [7.665, 5.22, 8.634], [7.363, 7.862, 1.164], [9.707, 11.122, 4.021], [6.622, 7.95, 9.605], [11.109, 1.659, 2.576]], "Ta": [[7.81, 11.148, 4.138], [2.387, 4.425, 9.584], [8.205, 6.25, 0.742], [11.388, 2.547, 4.273], [11.437, 1.465, 9.556], [8.121, 7.044, 8.819], [2.07, 10.091, 11.027], [9.191, 8.465, 6.41]], "Zn": [[2.517, 1.585, 0.19], [0.692, 10.22, 5.389], [5.413, 3.851, 0.149]]}}, "structure_relaxed_by_dft": {"cubic_cell_side_angstrom": 11.346, "positions_angstrom": {"Bi": [[10.615, 4.526, 7.735], [2.589, 4.109, 1.98], [2.326, 7.805, 7.804], [2.438, 8.927, 2.543], [9.883, 3.262, 1.303], [11.033, 7.178, 3.428], [4.977, 6.807, 10.457], [9.617, 9.62, 10.872], [5.986, 4.055, 8.348], [6.346, 2.623, 2.742], [5.562, 11.155, 0.621], [2.642, 0.411, 7.823], [5.71, 7.646, 2.841], [3.052, 4.102, 5.875], [0.099, 6.251, 0.192], [8.12, 5.28, 4.565], [5.697, 1.453, 6.098], [9.339, 0.763, 6.577], [6.634, 9.928, 8.282], [8.134, 1.526, 9.798]], "Hf": [[11.087, 11.222, 2.68], [4.206, 9.84, 5.67], [2.815, 1.19, 3.904], [5.279, 6.742, 6.26]], "O": [[9.014, 7.216, 4.739], [2.348, 3.554, 11.088], [9.591, 4.986, 0.02], [0.93, 0.541, 4.406], [6.235, 6.266, 4.368], [5.928, 1.958, 0.638], [4.795, 1.983, 4.017], [3.418, 10.618, 3.907], [0.385, 9.299, 3.481], [0.8, 4.162, 6.068], [8.827, 7.05, 10.323], [4.445, 4.522, 10.073], [0.833, 5.464, 8.908], [8.004, 5.306, 2.424], [10.852, 8.955, 6.166], [9.671, 0.033, 9.55], [6.874, 11.014, 10.275], [4.73, 11.124, 7.33], [5.768, 6.165, 8.485], [9.952, 7.197, 1.549], [9.999, 2.622, 5.638], [4.592, 8.115, 4.769], [5.613, 4.647, 6.33], [1.195, 0.5, 10.427], [9.696, 2.295, 8.308], [5.834, 10.895, 5.091], [2.759, 1.952, 1.961], [0.351, 0.479, 7.702], [7.04, 9.124, 3.418], [4.883, 4.119, 2.022], [3.248, 6.202, 6.431], [2.318, 10.057, 6.436], [3.239, 8.831, 0.431], [6.94, 0.425, 2.545], [1.534, 10.632, 1.545], [0.357, 4.394, 1.402], [8.147, 9.903, 5.92], [9.974, 10.958, 1.108], [1.872, 3.203, 3.953], [1.347, 6.997, 1.968], [2.597, 9.639, 9.127], [3.128, 1.53, 5.922], [4.398, 8.39, 7.3], [2.997, 6.438, 9.429], [9.567, 6.659, 7.481], [10.392, 4.659, 3.811], [7.155, 7.427, 6.798], [3.362, 3.626, 7.962], [0.386, 9.104, 10.759], [8.675, 8.826, 8.292], [1.025, 2.954, 8.924], [6.719, 5.292, 11.177], [7.689, 1.251, 5.073], [3.668, 0.132, 10.934], [7.452, 0.865, 7.833], [10.371, 2.221, 10.893], [7.999, 4.917, 8.487], [7.113, 7.742, 1.081], [9.499, 10.917, 3.886], [6.526, 8.143, 9.611], [10.951, 1.99, 2.868]], "Ta": [[7.6, 10.802, 4.056], [2.455, 4.441, 9.395], [8.148, 6.219, 0.717], [11.288, 3.182, 4.44], [11.261, 1.466, 9.313], [7.862, 6.857, 8.672], [2.066, 10.039, 10.891], [9.139, 8.326, 6.388]], "Zn": [[2.527, 1.606, 0.096], [0.651, 10.281, 5.45], [5.38, 3.802, 0.201]]}}, "run_times": ["r²SCAN response to a field in our DFT code, 8 runs (96 to 104 atoms): 37 to 59 s each on one H100.", "r²SCAN+rVV10 relaxation in our DFT code, 4 runs (96 to 104 atoms): 86 to 168 s each on 8 vCPUs (AMD EPYC, Intel Xeon).", "r²SCAN+rVV10 force constants in our DFT code, along moves proposed by the learned potential PET-MAD-S 1.6, 4 runs (96 to 104 atoms): 199 to 1,190 s each on 8 vCPUs (AMD EPYC, Intel Xeon)."]}